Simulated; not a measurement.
{"formula": "CaVMnP2", "space_group": "I-4m2", "property": "electric field gradients and quadrupole couplings", "method": {"name": "r²SCAN", "program": "dft", "known_error": "In our tests on 74 crystals, none a known magnet or with a U, 83 quadrupole couplings lay typically 10% from the measured ones, but small ones can be far off, and in four salts with nearly degenerate d orbitals Fe's Mössbauer splittings were mostly 1.6 to 3 times too large."}, "notes": ["The gradients are for atoms at rest. Vzz is the tensor's principal value of largest size. A coupling is the size of eQVzz/h, for the isotope's tabulated quadrupole moment Q (Stone, IAEA, INDC(NDS)-0833, 2021).", "The gradients are those of the magnetic state, whose order, uneven filling of the orbitals or slight distortion can give a site a gradient or an asymmetry that the structure's symmetry forbids. Where it makes a site's atoms differ, the largest is given. An NQR line leaves out the hyperfine field of that order, which would split it.", "The remaining notes are on the crystal's structure and ground state.", "r²SCAN can give a metal moments that are too large, or that the real one lacks, and can choose the wrong order."], "caution": "Some of these results are doubtful; see the notes after them.", "values": {"sites": {"Ca": {"Vzz_1e21_V_per_m2": -1.05, "asymmetry": 0.0, "isotope": "43Ca", "quadrupole_coupling_size_MHz": 1.04, "highest_NQR_line_MHz": 0.222}, "V": {"Vzz_1e21_V_per_m2": 1.63, "asymmetry": 0.0, "Vzz_axis": "along c", "isotope": "51V", "quadrupole_coupling_size_MHz": 2.04, "highest_NQR_line_MHz": 0.438}, "Mn": {"Vzz_1e21_V_per_m2": 4.67, "asymmetry": 0.0, "isotope": "55Mn", "quadrupole_coupling_size_MHz": 37.2, "highest_NQR_line_MHz": 11.2}, "P": {"Vzz_1e21_V_per_m2": -1.75, "asymmetry": 0.5}}}, "structure": {"cell": {"a": 3.857, "c": 11.872}, "sites": [["Ca", "2a", 0, 0, 0], ["V", "2c", 0, 0.5, 0.25], ["Mn", "2d", 0, 0.5, 0.75], ["P", "4e", 0, 0, 0.3686]], "relaxed_in": "r²SCAN", "starting_structure": "a calculated one from the Alexandria database"}, "ground_state": {"method": "r²SCAN", "program": "dft", "energy_above_hull_meV_per_atom": 82, "magnetic_order": "ferrimagnetic"}, "notes_on_the_results": {"notes": ["By Löwdin's projections, V's d orbitals hold 4.01 electrons, and dxy + dx²−y² − (dxz + dyz)/2 − dz² is −0.01, with z along the axis of Vzz. These counts move charge from anions to cations, so they compare only between sites with like neighbours, and to about 0.03 electron. A positive imbalance makes Vzz more positive, but uneven p orbitals, which aren't counted, often outweigh it.", "At Ca, Mn and P, a coarser mesh of k-points may change the gradient by up to a quarter, or by 0.04 × 10²¹ V/m² where it is small."]}, "run_times": {"this_property": ["r²SCAN single point with electric field gradients (5 atoms, 4,608 k-points, spin-polarised): 92 s on 16 vCPUs (Intel Xeon).", "r²SCAN single point with electric field gradients (5 atoms, 2,304 k-points, spin-polarised): 1.9 min on 4 vCPUs (Intel Xeon).", "r²SCAN single point (5 atoms, 972 k-points, spin-polarised): 59 s on 4 vCPUs (Intel Xeon).", "Together these used 36 vCPU-minutes."]}}